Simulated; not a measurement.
{"formula": "Ga2Se3", "space_group": "C2/m", "property": "relaxed structure and formation energy", "method": {"name": "r²SCAN+rVV10", "program": "dft", "known_error": "On layered crystals in our tests, it missed measured formation enthalpies by 0.08 eV per atom and volumes by 1.9% on average. Its competing phases and elements may have used any of our builds. Put on one zero, their energies agreed within 0.13 meV per atom in nine of ten, but about one magnetic run in fifty ended in another state."}, "notes": ["A learned potential took the relaxation's first steps, and DFT finished it. No distortion of lower symmetry was looked for, except any that an order of spins or orbitals brings, so the crystal may be unstable against one.", "The hull is built from a list of measured and predicted phases of these elements, in the same method. Most of those were relaxed by a learned potential and then loosely by DFT, which in a few left the potential's cell as it was.", "A label such as Ga1 counts that element's sites, in the structure's order.", "The formation energy is relative to α-Ga and trigonal Se.", "The gap in r²SCAN+rVV10 is typically 20 to 30% too narrow, by our tests."], "values": {"formation_energy_eV_per_atom": -0.604, "energy_above_hull_meV_per_atom": 91, "cohesive_energy_eV_per_atom": 3.44, "band_gap_eV": 1.55, "gap_is_direct": false, "least_direct_gap_eV": 1.6, "density_g_per_cm3": 4.99, "volume_Å3_per_atom": 25.05, "magnetic_order": "none", "dimensions_of_bonding": 2, "is_polar": false, "nearest_neighbours_Å": {"Ga–Se": 2.34}, "neighbours": {"Ga1": "5 Se (1 at 2.44, 2 at 2.57 and 2 at 2.58 Å) [GaSe₅ square pyramid]", "Ga2": "4 Se (1 at 2.34, 2 at 2.43 and 1 at 2.49 Å) [GaSe₄ tetrahedron, angles 99 to 121°]", "Se1": "3 Ga (2 at 2.43 and 1 at 2.49 Å)", "Se2": "3 Ga (1 at 2.44 and 2 at 2.58 Å)", "Se3": "3 Ga (1 at 2.34 and 2 at 2.57 Å)"}, "shortest_distances_of_other_pairs_Å": {"Ga–Ga": 3.18}, "lowest_mixture_of_other_formulas": [{"formula": "Ga7Se10", "space_group": "R32", "share_of_atoms": 0.971, "formation_energy_eV_per_atom": -0.69, "structure_is_by_analogy": true}, {"formula": "Se", "share_of_atoms": 0.029}], "energy_above_that_mixture_meV_per_atom": 66}, "measured": ["Measured on Ga2Se3 (Cc): band gap 2.28 eV (optical absorption edge).", "Measured on Ga2Se3 (β, Cc): band gap 2.04 eV (77 K, indirect, electroabsorption).", "Measured on Ga2Se3 (phase not stated): band gap 1.98 eV.", "Measured on Ga2Se3 (phase not stated): cohesive energy 3.37 eV per atom (heats of formation).", "Measured on Ga2Se3 (phase not stated): formation enthalpy -406 kJ/mol (298 K, emf cell).", "Measured on Ga2Se3 (cubic, F-43m): formation enthalpy -408.8 kJ/mol (298 K).", "Measured on Ga2Se3 (phase not stated): formation enthalpy -0.841 eV/atom (298 K, emf cell).", "Measured on Ga2Se3 (α, sphalerite, F-43m): smallest direct gap 2.1 eV.", "Measured on Ga2Se3 (Cc): volume 24.56 Å³/atom (diffraction)."], "structure": {"cell": {"a": 13.475, "b": 3.69, "c": 10.163, "beta": 97.5}, "sites": [["Ga", "4i", 0.1668, 0, 0.414], ["Ga", "4i", 0.3253, 0, 0.9329], ["Se", "4i", 0.1393, 0, 0.9119], ["Se", "4i", 0.3479, 0, 0.4128], ["Se", "4i", 0.4089, 0, 0.7447]], "relaxed_in": "r²SCAN+rVV10", "before_relaxation": {"source": "a calculated one from the Open Quantum Materials Database", "space_group": "C2/m", "cell": {"a": 14.681, "b": 3.74, "c": 10.272, "beta": 94.73}, "sites": [["Ga", "4i", 0.1737, 0, 0.419], ["Ga", "4i", 0.3217, 0, 0.9298], ["Se", "4i", 0.1489, 0, 0.9159], ["Se", "4i", 0.3409, 0, 0.407], ["Se", "4i", 0.3985, 0, 0.7345]]}}, "notes_on_the_results": {"notes": ["Through its 5 Se, Ga1 shares edges with 4 Ga, and corners with 2 Ga (Ga–Se–Ga 109°). Through its 4 Se, Ga2 shares edges with 2 Ga, and corners with 4 Ga (Ga–Se–Ga 99 to 109°).", "The strongest bonds, judged by their lengths, form layers, and the shortest contact between those is Se–Se at 3.82 Å.", "The crystal lies 91 meV per atom above another structure of this formula, a measured one (COD 2020137) in space group Cc. That structure has a formation energy of −0.694 eV per atom and 24.6 Å³ per atom, and is listed with 10 atoms in its primitive cell. On its own mesh of k-points, that structure's gap is 1.6 eV in r²SCAN+rVV10.", "No moments survive from a start with parallel spins.", "The band gap is indirect, from a point near k = (0.53, 0, −0.42) to Γ. The least direct gap lies at Γ. Here k is in the reciprocal axes of the conventional cell."]}, "run_times": {"relaxation_and_ground_state": ["The learned potential PET-MAD, first guess at the structure, which DFT may not use (10 atoms): 11 s on 4 vCPUs (AMD EPYC).", "r²SCAN+rVV10 single point (10 atoms, 40 k-points, spin-polarised): 18 s on 4 vCPUs (AMD EPYC).", "r²SCAN+rVV10 relaxation, 2 runs (10 atoms): 12 s (160 k-points, 2 steps) and 13 s (40 k-points, 8 steps) on 16 vCPUs (AMD EPYC).", "r²SCAN+rVV10 single point with band energies (10 atoms, 40 k-points, bands at 99 k-points): 9 s on 16 vCPUs (AMD EPYC).", "r²SCAN+rVV10 single point with band energies (10 atoms, 40 k-points, bands at 25 k-points): 13 s on 4 vCPUs (AMD EPYC).", "Together these used 12 vCPU-minutes."]}}